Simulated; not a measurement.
{"formula": "Pd8ZnAl2", "space_group": "C2/m", "property": "electric field gradients and quadrupole couplings", "method": {"name": "r²SCAN", "program": "our DFT code", "known_error": "In our tests on 74 crystals, 83 quadrupole couplings of various elements lay typically 10% from the measured ones, and within 25% four times in five, though small ones can be far off."}, "notes": ["The gradients are for atoms at rest. Vzz is the tensor's principal value of largest size. A coupling is the size of eQVzz/h, for the isotope's tabulated quadrupole moment Q (Stone, IAEA, INDC(NDS)-0833, 2021). A site's number counts its element's sites in the structure's order."], "caution": "Some of these results are doubtful; see the notes after them.", "structure": {"cell": {"a": 13.468, "b": 4.071, "c": 6.159, "beta": 108.66}, "sites": [["Pd", "4i", 0.1039, 0, 0.4656], ["Pd", "4i", 0.1753, 0, 0.9313], ["Pd", "4i", 0.3443, 0, 0.7803], ["Pd", "4i", 0.4598, 0, 0.2657], ["Zn", "2a", 0, 0, 0], ["Al", "4i", 0.2831, 0, 0.3421]], "relaxed_in": "r²SCAN", "starting_structure": "a calculated one from the Alexandria database"}, "values": {"sites": {"Pd1": {"Vzz_1e21_V_per_m2": 3.32, "asymmetry": 0.08, "isotope": "105Pd", "quadrupole_coupling_size_MHz": 53.0, "highest_NQR_line_MHz": 15.9}, "Pd2": {"Vzz_1e21_V_per_m2": 2.77, "asymmetry": 0.35, "isotope": "105Pd", "quadrupole_coupling_size_MHz": 44.2, "highest_NQR_line_MHz": 12.9}, "Pd3": {"Vzz_1e21_V_per_m2": 4.85, "asymmetry": 0.86, "isotope": "105Pd", "quadrupole_coupling_size_MHz": 77.4, "highest_NQR_line_MHz": 20.9}, "Pd4": {"Vzz_1e21_V_per_m2": 3.81, "asymmetry": 0.03, "isotope": "105Pd", "quadrupole_coupling_size_MHz": 60.8, "highest_NQR_line_MHz": 18.2}, "Zn": {"Vzz_1e21_V_per_m2": -2.88, "asymmetry": 0.28, "isotope": "67Zn", "quadrupole_coupling_size_MHz": 8.48, "highest_NQR_line_MHz": 2.51}, "Al": {"Vzz_1e21_V_per_m2": -1.09, "asymmetry": 0.48, "Vzz_axis": "at 18° to its shortest bond (to Pd)", "isotope": "27Al", "quadrupole_coupling_size_MHz": 3.86, "highest_NQR_line_MHz": 1.11}}}, "ground_state": {"method": "r²SCAN", "program": "our DFT code", "energy_above_hull_meV_per_atom": 27, "magnetic_order": "none"}, "notes_on_the_results": {"notes": ["By Löwdin's projections, Al's p orbital along the axis of Vzz holds 0.75 electrons, and the two across it 0.69 each on average. These counts move charge from anions to cations, so they compare only between sites with like neighbours, and to about 0.03 electron. In our tests an imbalance of under 0.2 electron followed the gradient poorly.", "The gradient at Pd1, Pd2, Pd3 and Pd4 is what is left of large parts that cancel. In our repeats of gradients over 0.3 × 10²¹ V/m² that passed our other checks, our DFT code's and VASP's sizes differed by over a quarter at 3 of 36 sites of Pd and 12 of 55 of Pt.", "At Pd1, Pd2, Pd3, Pd4 and Zn, a coarser mesh of k-points may change the gradient by up to a quarter, or by 0.04 × 10²¹ V/m² where it is small.", "Where the asymmetry is near 1, Vzz's sign and axis say little."]}, "run_times": {"this_property": ["Our DFT code, r²SCAN single point with electric field gradients, 2 runs (11 atoms): 22 s (576 k-points) and 33 s (1,280 k-points) on 16 vCPUs (Intel Xeon).", "Our DFT code, r²SCAN single point (11 atoms, 576 k-points): 35 s on 16 vCPUs (Intel Xeon).", "Together these used 24 vCPU-minutes."]}}